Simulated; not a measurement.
{"material": "amorphous SiO₂/largely crystalline HfO₂ with an oxide layer of 75% P and 25% La", "family": "dipole layers between amorphous silica and largely crystalline hafnia", "design": {"dopant": "La", "codopant": "P", "share": 75}, "added_cations_1e14_per_cm2": {"La": 1.81, "P": 5.44}, "method": "Learned potentials made this structure. NEP89 quenched the two films, and PET-MAD relaxed them, and then, with every mass set to 25 u, melted the middle of the stack at 5000 K, held it at 3200 K for 4.5 ps, cooled it to 1400 K in 9 ps and then to 100 K, and relaxed it. r²SCAN at 500 eV (PAW, Γ point, dipole correction) then relaxed it for up to 12 steps, towards 0.12 eV/Å. Atoms tagged 0 stayed where the potentials put them, and those tagged 2 moved as one body. The undoped stacks' and crystalline oxides' values were calculated beforehand in the DFT code, with the same PAW files. A threshold shift is the vacuum step of a blank, which is the same stack with a layer of HfO₂, less this stack's. In trials with P alone, no chain of bonds joined the silica to the hafnia in 3 of 16 cells. The shift of such a cell is that of two separate faces with the oxide between them, and not of a bonded gate stack.", "check_against_measurements": "This method missed its check: for six elements, differences between mean shifts were 0.32 V off, where 0.25 was allowed and predicting no change gives 0.44. That supports a large change's direction, and not its size. The other quantities are unchecked. No measured shift was compared for P.", "limits": "There is no silicon channel, gate metal or fixed charge, and the layer was put at the interface by hand. The potentials have no explicit long-range electrostatics. PET-MAD's energies favour large dipoles more than r²SCAN's do, so it probably exaggerates differences between layers. The slab's free faces can set its gap. The melt's height is fixed by an assumed volume for each oxide, which the added thickness mostly repeats.", "note": "This is one small glass. Its step scatters from glass to glass by 0.6 to 1.2 V, depending on the layer, so only the mean of many is a prediction. A state's shares are as the DFT code divides it among the atoms, and another division would give other shares.", "zero_of_the_shifts": "The blank only adds HfO₂ to HfO₂, which should shift nothing, yet its vacuum step lies 0.26 ± 0.05 V from that of the stack with no layer, for an unknown cause. So the zero of these shifts is unsure by about that much, and those from the blank were mostly more negative than the measured ones.", "threshold_shift_of_all_cells_V": {"mean": -0.51, "standard_error": 0.103, "cells": 127, "mean_from_the_stack_with_no_layer": -0.246}, "r2SCAN": {"vacuum_step_hafnia_less_silica_eV": 0.029, "slab_gap_eV": 3.838, "highest_filled_state_shares": {"Si": 0.0, "O": 0.96, "Hf": 0.04, "La": 0.0, "P": 0.0}, "lowest_empty_state_shares": {"Si": 0.0, "O": 0.39, "Hf": 0.57, "La": 0.01, "P": 0.02}, "threshold_shift_V": -2.05, "largest_force_left_eV_per_angstrom": 0.617, "dopants": {"La": {"effective_coordination_number": 5.08, "oxygen_bond_angstrom": 2.388, "share_of_its_oxygens_on_Si": 0.46, "share_of_its_oxygens_on_Hf": 0.38}, "P": {"effective_coordination_number": 3.91, "oxygen_bond_angstrom": 1.54, "share_of_its_oxygens_on_Si": 0.04, "share_of_its_oxygens_on_Hf": 0.74}}, "Si_O_Si_bridges": 45, "oxygens_on_one_Si": 5, "O_O_bonds": 0}, "structure_from_the_learned_potentials": {"cell_angstrom": [10.5, 10.5, 30.0], "elements": "Si O O Si O O Si O O O O O O O O O O O Si Si O Si O O O O Si Si O O Si O O Si Si O Si O Si Si O O O O Si Si O O O O O O O Si Si O O O Si Si Si O O Si O O O Si O O O Si O Hf Hf O Hf O O O Hf O O Hf O O O O O O Hf Hf Hf O O O O Hf O Hf Hf O O Hf Hf O O Hf O Hf Hf O Hf O Hf O Hf O O O O O Hf O O Hf O O O Hf O O O O O O O O O O O Hf O Hf La O La O O O O P O O P P O O P O O O O O O O O P P O", "tags": "11011001011100100110111101100100010001010000011110010010001101101000101011122212211221222112121122221112122112222112111122112212112121122122111211111111111111111111111111", "positions_angstrom": [[4.118, 9.721, 11.444], [3.48, 6.821, 9.628], [6.627, 9.704, 5.34], [9.592, 0.972, 10.997], [7.576, 6.513, 11.974], [6.718, 4.893, 7.534], [4.509, 2.993, 8.247], [5.888, 2.913, 9.082], [7.6, 8.615, 7.632], [0.257, 0.584, 12.023], [5.197, 5.743, 11.362], [7.166, 9.207, 10.471], [5.556, 5.339, 5.197], [1.045, 4.351, 5.858], [4.38, 9.915, 9.846], [8.348, 3.036, 8.197], [1.243, 9.675, 5.471], [7.448, 4.64, 10.159], [1.262, 5.177, 11.924], [0.204, 8.68, 6.248], [3.981, 6.404, 17.232], [7.859, 9.498, 11.964], [2.577, 10.047, 11.655], [9.141, 7.815, 9.617], [4.457, 6.346, 7.316], [8.215, 0.594, 11.768], [3.868, 6.7, 11.177], [7.862, 9.688, 6.417], [9.864, 2.401, 6.16], [1.227, 4.343, 10.517], [4.021, 10.445, 8.357], [7.293, 3.114, 5.749], [2.915, 6.08, 5.224], [0.836, 2.935, 9.825], [3.371, 5.82, 8.379], [4.822, 3.277, 6.668], [7.117, 3.914, 8.778], [9.716, 10.464, 9.67], [1.555, 5.878, 6.113], [6.731, 5.954, 10.763], [3.652, 4.265, 8.797], [3.831, 10.454, 5.236], [1.917, 5.953, 7.694], [3.85, 1.557, 8.446], [6.113, 4.17, 6.195], [1.806, 0.973, 11.773], [6.598, 6.937, 9.453], [1.192, 4.373, 13.256], [7.088, 8.998, 13.272], [1.891, 1.73, 6.089], [5.171, 9.845, 7.375], [1.833, 1.74, 10.307], [8.015, 0.734, 6.906], [0.844, 2.901, 6.594], [10.022, 7.58, 11.217], [9.223, 9.119, 5.739], [2.683, 10.059, 7.521], [0.941, 3.118, 8.207], [10.363, 9.049, 9.339], [7.508, 8.229, 9.223], [2.395, 0.167, 6.034], [2.621, 6.111, 11.971], [9.278, 8.679, 12.069], [8.362, 2.306, 6.726], [0.783, 8.331, 10.45], [4.749, 7.971, 5.318], [0.517, 7.113, 5.856], [4.431, 6.442, 5.702], [1.292, 7.011, 17.136], [0.293, 8.938, 7.855], [9.852, 2.453, 10.388], [5.069, 9.499, 5.776], [9.075, 6.691, 18.949], [6.545, 1.813, 20.803], [8.117, 6.526, 17.102], [3.652, 9.175, 22.984], [4.77, 7.427, 23.272], [6.135, 0.424, 24.745], [0.117, 9.482, 18.928], [3.651, 5.68, 22.984], [4.768, 0.426, 23.27], [10.347, 4.114, 21.066], [5.027, 0.476, 20.825], [7.433, 9.169, 24.373], [3.652, 2.178, 22.982], [10.027, 7.824, 21.042], [8.903, 5.673, 22.984], [6.179, 2.17, 22.786], [8.578, 0.42, 24.795], [4.823, 2.323, 13.933], [0.088, 5.996, 20.216], [2.185, 9.174, 24.377], [8.273, 1.873, 18.27], [3.328, 3.928, 24.796], [10.379, 1.994, 14.842], [6.062, 1.937, 18.739], [8.577, 3.918, 24.794], [4.767, 3.929, 23.27], [8.582, 7.422, 24.801], [7.43, 2.169, 24.371], [1.443, 0.589, 18.246], [4.068, 0.083, 14.834], [9.422, 10.051, 14.692], [2.182, 2.176, 24.372], [2.832, 7.71, 18.238], [0.886, 3.926, 24.746], [8.904, 9.169, 22.984], [8.69, 8.836, 19.37], [3.275, 9.075, 16.629], [10.022, 7.421, 23.276], [10.018, 3.921, 23.271], [0.933, 9.165, 22.793], [7.433, 5.67, 24.373], [4.761, 7.263, 21.091], [1.101, 9.307, 20.684], [3.334, 7.428, 24.803], [10.471, 2.1, 20.656], [4.922, 8.385, 18.898], [6.03, 6.132, 19.179], [1.604, 0.926, 20.283], [6.181, 9.168, 22.789], [6.14, 7.422, 24.746], [4.604, 0.161, 18.867], [10.355, 1.923, 18.594], [6.136, 3.924, 24.744], [2.182, 5.677, 24.376], [7.782, 0.123, 19.224], [0.929, 2.17, 22.788], [8.41, 2.365, 20.281], [7.622, 9.437, 15.393], [6.18, 5.672, 22.788], [8.041, 8.551, 17.411], [0.93, 5.67, 22.79], [5.619, 3.573, 20.699], [5.474, 10.279, 16.969], [3.328, 0.428, 24.795], [8.902, 2.169, 22.98], [3.27, 1.302, 17.992], [0.891, 7.421, 24.751], [0.887, 0.426, 24.746], [7.964, 7.426, 15.217], [5.95, 4.097, 18.798], [9.958, 0.203, 21.224], [10.018, 0.42, 23.271], [6.241, 6.732, 13.848], [7.014, 8.131, 20.276], [2.34, 3.1, 14.674], [4.379, 8.136, 11.804], [0.678, 5.053, 18.538], [4.334, 5.261, 14.958], [0.649, 0.257, 16.41], [5.172, 0.89, 13.903], [8.662, 0.887, 16.478], [1.765, 7.251, 19.929], [9.966, 0.746, 15.535], [5.69, 7.469, 19.933], [7.727, 3.875, 18.031], [5.435, 8.518, 15.316], [4.751, 5.374, 16.406], [5.018, 0.169, 12.474], [10.459, 6.191, 11.778], [6.5, 0.554, 14.55], [1.59, 4.631, 16.286], [9.796, 5.654, 16.486], [2.715, 9.56, 19.174], [6.276, 5.784, 16.39], [2.444, 1.81, 12.914], [0.729, 5.563, 17.072], [4.541, 9.568, 15.968], [4.665, 4.06, 17.219]]}, "structure_after_r2SCAN": {"cell_angstrom": [10.5, 10.5, 30.0], "elements": "Si O O Si O O Si O O O O O O O O O O O Si Si O Si O O O O Si Si O O Si O O Si Si O Si O Si Si O O O O Si Si O O O O O O O Si Si O O O Si Si Si O O Si O O O Si O O O Si O Hf Hf O Hf O O O Hf O O Hf O O O O O O Hf Hf Hf O O O O Hf O Hf Hf O O Hf Hf O O Hf O Hf Hf O Hf O Hf O Hf O O O O O Hf O O Hf O O O Hf O O O O O O O O O O O Hf O Hf La O La O O O O P O O P P O O P O O O O O O O O P P O", "tags": "11011001011100100110111101100100010001010000011110010010001101101000101011122212211221222112121122221112122112222112111122112212112121122122111211111111111111111111111111", "positions_angstrom": [[4.058, 9.837, 11.412], [3.466, 6.87, 9.589], [6.627, 9.704, 5.34], [9.575, 1.094, 10.921], [7.483, 6.642, 11.95], [6.718, 4.893, 7.534], [4.509, 2.993, 8.247], [5.896, 2.899, 9.059], [7.6, 8.615, 7.632], [0.212, 0.698, 11.96], [5.118, 5.839, 11.345], [7.109, 9.314, 10.385], [5.556, 5.339, 5.197], [1.045, 4.351, 5.858], [4.328, 9.872, 9.813], [8.348, 3.036, 8.197], [1.243, 9.675, 5.471], [7.377, 4.685, 10.156], [1.166, 5.34, 11.837], [0.204, 8.68, 6.248], [3.555, 6.943, 17.288], [7.776, 9.672, 11.866], [2.551, 10.261, 11.636], [9.107, 7.908, 9.634], [4.457, 6.346, 7.316], [8.159, 0.747, 11.626], [3.798, 6.804, 11.155], [7.862, 9.688, 6.417], [9.864, 2.401, 6.16], [1.107, 4.594, 10.376], [4.021, 10.445, 8.357], [7.293, 3.114, 5.749], [2.915, 6.08, 5.224], [0.833, 3.096, 9.837], [3.371, 5.82, 8.379], [4.822, 3.277, 6.668], [7.117, 3.914, 8.778], [9.738, 10.576, 9.595], [1.555, 5.878, 6.113], [6.667, 6.009, 10.763], [3.652, 4.265, 8.797], [3.831, 10.454, 5.236], [1.917, 5.953, 7.694], [3.85, 1.557, 8.446], [6.113, 4.17, 6.195], [1.76, 1.162, 11.888], [6.562, 6.98, 9.435], [1.116, 4.436, 13.094], [6.966, 9.22, 13.158], [1.891, 1.73, 6.089], [5.171, 9.845, 7.375], [1.888, 2.055, 10.498], [8.015, 0.734, 6.906], [0.844, 2.901, 6.594], [9.947, 7.732, 11.238], [9.223, 9.119, 5.739], [2.683, 10.059, 7.521], [0.941, 3.118, 8.207], [10.344, 9.129, 9.331], [7.474, 8.265, 9.216], [2.395, 0.167, 6.034], [2.508, 6.274, 11.908], [9.183, 8.847, 12.05], [8.362, 2.306, 6.726], [0.735, 8.454, 10.486], [4.749, 7.971, 5.318], [0.517, 7.113, 5.856], [4.431, 6.442, 5.702], [0.993, 7.663, 16.954], [0.293, 8.938, 7.855], [9.851, 2.578, 10.34], [5.069, 9.499, 5.776], [8.765, 7.403, 18.854], [6.015, 2.826, 20.545], [7.775, 6.936, 17.13], [3.109, 10.106, 22.733], [4.226, 8.358, 23.022], [5.591, 1.355, 24.494], [-0.263, 10.318, 18.679], [3.107, 6.612, 22.733], [4.224, 1.357, 23.019], [9.806, 4.968, 20.869], [4.585, 1.412, 20.517], [6.89, 10.101, 24.122], [3.109, 3.109, 22.731], [9.599, 8.722, 20.82], [8.359, 6.604, 22.734], [5.635, 3.101, 22.536], [8.034, 1.351, 24.544], [4.88, 2.645, 13.417], [-0.247, 6.832, 20.13], [1.641, 10.105, 24.126], [7.85, 2.653, 18.008], [2.785, 4.859, 24.546], [9.88, 2.564, 14.296], [5.709, 2.832, 18.445], [8.034, 4.85, 24.543], [4.224, 4.86, 23.019], [8.039, 8.353, 24.55], [6.886, 3.1, 24.12], [1.003, 1.441, 18.079], [3.995, 0.51, 14.544], [9.229, 10.545, 14.724], [1.638, 3.107, 24.121], [2.469, 8.474, 18.083], [0.342, 4.858, 24.495], [8.361, 10.101, 22.733], [8.312, 9.598, 19.133], [3.04, 9.634, 16.373], [9.478, 8.353, 23.025], [9.474, 4.852, 23.02], [0.39, 10.096, 22.542], [6.889, 6.602, 24.122], [4.338, 8.106, 20.826], [0.687, 10.173, 20.482], [2.79, 8.36, 24.552], [9.991, 2.97, 20.42], [4.539, 9.172, 18.654], [5.761, 6.978, 18.98], [1.169, 1.775, 20.087], [5.637, 10.099, 22.538], [5.597, 8.353, 24.496], [4.154, 0.957, 18.603], [9.938, 2.795, 18.377], [5.592, 4.856, 24.494], [1.638, 6.608, 24.125], [7.485, 0.877, 18.78], [0.385, 3.101, 22.538], [7.925, 3.162, 20.022], [7.444, 9.723, 15.261], [5.636, 6.603, 22.537], [7.698, 9.095, 17.239], [0.387, 6.601, 22.54], [5.078, 4.526, 20.324], [5.106, 11.026, 16.804], [2.785, 1.359, 24.544], [8.358, 3.1, 22.73], [2.834, 2.095, 17.68], [0.347, 8.352, 24.501], [0.343, 1.357, 24.495], [7.729, 7.728, 15.172], [5.462, 4.961, 18.406], [9.485, 1.086, 20.965], [9.475, 1.352, 23.02], [6.043, 7.065, 13.779], [6.614, 9.014, 20.086], [1.792, 3.275, 14.829], [4.284, 8.246, 11.809], [0.518, 5.823, 18.53], [3.875, 6.237, 14.778], [0.424, 1.323, 16.112], [5.155, 1.223, 13.622], [8.409, 1.758, 16.246], [1.382, 8.162, 19.794], [9.597, 1.46, 15.27], [5.327, 8.294, 19.712], [7.338, 4.841, 17.804], [5.323, 9.04, 15.338], [4.24, 6.08, 16.218], [5.036, 0.34, 12.266], [10.351, 6.339, 11.811], [6.445, 0.871, 14.346], [1.283, 5.205, 16.225], [9.514, 6.188, 16.519], [2.323, 10.401, 18.91], [5.788, 6.387, 16.331], [2.223, 1.853, 13.192], [0.478, 6.191, 17.015], [4.355, 10.131, 15.81], [4.154, 4.658, 16.818]]}, "run_times": ["melt and quench of 2 cells with the learned potential PET-MAD, 64 runs (170 atoms): 2,454 to 5,757 s each on 4 vCPUs (AMD EPYC, Intel Xeon).", "r²SCAN relaxation, 128 runs (170 atoms): 108 to 1,222 s each on 16 vCPUs (AMD EPYC, Intel Xeon).", "HSE06 single point, 4 runs (170 atoms): 408 to 921 s each on 16 vCPUs (AMD EPYC, Intel Xeon)."]}